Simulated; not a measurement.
{"formula": "C13H17NO3", "space_group": "Cc", "property": "spin–orbit splittings at the band edges", "method": {"name": "r²SCAN with spin–orbit coupling", "program": "dft", "known_error": "In our tests on 11 semiconductors with no atom heavier than tellurium, r²SCAN's split-off energies were typically 5% under the measured ones (in Carrier and Wei, arXiv:cond-mat/0403409), while its gaps are usually too narrow, and its spin splittings have had only one test against measurement (Sakano et al., arXiv:1205.3005)."}, "notes": ["The bands, and so the gap, were made self-consistent with spin–orbit coupling, with no atom moved.", "The remaining notes are on the crystal's structure and ground state.", "In a crystal of molecules, the gap in r²SCAN+rVV10 was typically 35 to 45% narrower than by G₀W₀ in our tests."], "caution": "The crystal's structure or ground state is in some doubt; see the notes after the results.", "values": {"r²SCAN_gap_without_the_coupling_eV": 4.03, "r²SCAN_gap_with_the_coupling_eV": 4.03, "valence_top_at": "Γ", "conduction_bottom_at": "Γ", "valence_spin_splitting_meV": 0, "valence_spin_splitting_coefficient_α_eV_Å": "under 0.05", "conduction_spin_splitting_meV": 0, "conduction_spin_splitting_coefficient_α_eV_Å": "under 0.05"}, "structure": {"cell": {"a": 14.759, "b": 9.381, "c": 9.51, "beta": 115.12}, "sites": [["C", "4a", 0, 0.0196, 0], ["C", "4a", 0.0191, 0.1677, 0.9604], ["C", "4a", 0.0972, 0.2745, 0.5415], ["C", "4a", 0.1651, 0.2457, 0.4631], ["C", "4a", 0.1868, 0.3533, 0.3806], ["C", "4a", 0.2035, 0.1094, 0.4652], ["C", "4a", 0.2439, 0.3244, 0.2994], ["C", "4a", 0.2594, 0.0802, 0.3823], ["C", "4a", 0.2795, 0.1872, 0.2986], ["C", "4a", 0.3168, 0.3134, 0.9494], ["C", "4a", 0.4172, 0.2412, 0.0138], ["C", "4a", 0.4448, 0.1795, 0.784], ["C", "4a", 0.4862, 0.2684, 0.933], ["H", "4a", 0.0178, 0.1752, 0.8453], ["H", "4a", 0.0546, 0.4324, 0.6247], ["H", "4a", 0.0919, 0.202, 0.0484], ["H", "4a", 0.1196, 0.2064, 0.645], ["H", "4a", 0.1579, 0.4596, 0.3799], ["H", "4a", 0.1902, 0.0257, 0.533], ["H", "4a", 0.2586, 0.4092, 0.2344], ["H", "4a", 0.263, 0.2477, 0.9708], ["H", "4a", 0.2882, -0.0262, 0.3842], ["H", "4a", 0.2889, 0.3387, 0.8262], ["H", "4a", 0.3248, 0.4143, 1.011], ["H", "4a", 0.324, 0.164, 0.2352], ["H", "4a", 0.3675, 0.2081, 0.7096], ["H", "4a", 0.4488, 0.0661, 0.8111], ["H", "4a", 0.4895, 0.199, 0.7192], ["H", "4a", 0.4632, 0.2604, 0.4673], ["H", "4a", 0.4904, 0.4428, 0.7925], ["O", "4a", 0.104, 0.4202, 0.583], ["O", "4a", 0.4399, 0.1546, 0.1192], ["O", "4a", 0.5005, 0.4895, 0.1274], ["N", "4a", 0.4832, 0.418, 0.8922]], "relaxed_in": "r²SCAN+rVV10", "starting_structure": "a measured one from the Crystallography Open Database"}, "ground_state": {"method": "r²SCAN+rVV10", "program": "dft", "energy_above_hull_meV_per_atom": 148, "magnetic_order": "none"}, "notes_on_the_results": {"notes": ["Without the coupling, neither edge is a threefold level that lies clear of the other bands, so no split-off energy is given.", "Spins at the valence edge: the band's two branches lie within 1 meV of each other. Near Γ they have no splitting that is linear in k, or one with a coefficient under 0.05 eV Å.", "Spins at the conduction edge: the band's two branches lie within 1 meV of each other. Near Γ they have no splitting that is linear in k, or one with a coefficient under 0.05 eV Å.", "The remaining notes are on the crystal's structure and ground state.", "The crystal's relaxation moved far from the starting structure.", "Its volume ends 10% smaller than in the measured structure from which it began. The calculation leaves out thermal and zero-point expansion."]}, "run_times": {"this_property": ["r²SCAN single point, 2 runs (68 atoms): 17 s (18 k-points) and 27 s (60 k-points) on 16 vCPUs (Intel Xeon).", "r²SCAN single point with band energies, 2 runs (68 atoms, 18 k-points): 14 s (bands at 14 k-points) and 56 s (bands at 51 k-points) on 16 vCPUs.", "r²SCAN+SOC single point with band energies (68 atoms, 18 k-points, with a search for the band edges over many further k-points): 2.1 min on 16 vCPUs (Intel Xeon).", "Together these used 64 vCPU-minutes."]}}